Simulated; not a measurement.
{"material": "amorphous SiO₂/largely crystalline HfO₂ with an oxide layer of 50% Po and 50% Ti", "family": "dipole layers between amorphous silica and largely crystalline hafnia", "design": {"dopant": "Po", "codopant": "Ti", "share": 50}, "added_cations_1e14_per_cm2": {"Po": 3.63, "Ti": 3.63}, "method": "Learned potentials made this structure. NEP89 quenched the two films, and PET-MAD relaxed them, and then, with every mass set to 25 u, melted the middle of the stack at 5000 K, held it at 3200 K for 4.5 ps, cooled it to 1400 K in 9 ps and then to 100 K, and relaxed it. r²SCAN at 500 eV (PAW, Γ point, dipole correction) then relaxed it for up to 12 steps, towards 0.12 eV/Å. Atoms tagged 0 stayed where the potentials put them, and those tagged 2 moved as one body. The undoped stacks' and crystalline oxides' values were calculated beforehand in the DFT code, with the same PAW files. A threshold shift is the vacuum step of a blank, which is the same stack with a layer of HfO₂, less this stack's.", "check_against_measurements": "This method missed its check: for six elements, differences between mean shifts were 0.32 V off, where 0.25 was allowed and predicting no change gives 0.44. That supports a large change's direction, and not its size. The other quantities are unchecked. No measured shift was compared for Po. Measured with Ti alone, in other stacks: about +0.25 V for 1 nm of its oxide (Maeng et al., Applied Physics Letters 96, 082905, 2010).", "limits": "There is no silicon channel, gate metal or fixed charge, and the layer was put at the interface by hand. The potentials have no explicit long-range electrostatics. PET-MAD's energies favour large dipoles more than r²SCAN's do, so it probably exaggerates differences between layers. The slab's free faces can set its gap. The melt's height is fixed by an assumed volume for each oxide, which the added thickness mostly repeats.", "note": "This is one small glass. Its step scatters from glass to glass by 0.6 to 1.2 V, depending on the layer, so only the mean of many is a prediction. A state's shares are as the DFT code divides it among the atoms, and another division would give other shares.", "zero_of_the_shifts": "The blank only adds HfO₂ to HfO₂, which should shift nothing, yet its vacuum step lies 0.26 ± 0.05 V from that of the stack with no layer, for an unknown cause. So the zero of these shifts is unsure by about that much, and those from the blank were mostly more negative than the measured ones.", "threshold_shift_of_all_cells_V": {"mean": -0.823, "standard_error": 0.069, "cells": 125, "mean_from_the_stack_with_no_layer": -0.55}, "r2SCAN": {"vacuum_step_hafnia_less_silica_eV": -1.472, "slab_gap_eV": 3.756, "highest_filled_state_shares": {"Si": 0.0, "O": 0.95, "Hf": 0.03, "Po": 0.0, "Ti": 0.01}, "lowest_empty_state_shares": {"Si": 0.01, "O": 0.24, "Hf": 0.02, "Po": 0.09, "Ti": 0.64}, "threshold_shift_V": -0.222, "largest_force_left_eV_per_angstrom": 0.089, "dopants": {"Po": {"effective_coordination_number": 3.66, "oxygen_bond_angstrom": 2.093, "share_of_its_oxygens_on_Si": 0.4, "share_of_its_oxygens_on_Hf": 0.53}, "Ti": {"effective_coordination_number": 4.37, "oxygen_bond_angstrom": 1.861, "share_of_its_oxygens_on_Si": 0.21, "share_of_its_oxygens_on_Hf": 0.68}}, "Si_O_Si_bridges": 42, "oxygens_on_one_Si": 12, "O_O_bonds": 0}, "structure_from_the_learned_potentials": {"cell_angstrom": [10.5, 10.5, 29.0], "elements": "Si O O O O O Si O O O O O Si Si O Si O O O Si O O O Si O Si Si Si O O Si Si O Si Si Si O O O Si Si O Si O O Si O O O O O Si O Si O O O O Si O Si O Si O O O O O O O O O O O O O O O Hf Hf O O O O O Hf Hf Hf Hf O O O O O O O Hf O Hf Hf O Hf O Hf Hf O O O O O Hf O O O O O O Hf O O O Hf O O Hf Hf O Hf O O Hf O Hf Hf O Hf O O O O O O Hf Hf O Po O O Po O O Ti O Ti O O Po O Ti O O O O O O O Ti Po", "tags": "110111110011111110000100100001110110001000001000001010101010001011100111111222121221212111212211212222212221112112122112121111122212212211122211111111111111111111111111", "positions_angstrom": [[10.035, 1.461, 11.627], [6.431, 7.078, 18.05], [5.498, 1.942, 7.654], [4.963, 10.092, 11.003], [10.171, 2.812, 12.48], [3.607, 8.178, 9.641], [2.603, 6.954, 9.268], [2.645, 2.565, 16.519], [8.62, 5.064, 6.554], [3.021, 6.167, 7.86], [3.408, 1.191, 12.374], [7.422, 3.91, 10.81], [4.982, 8.573, 10.412], [6.405, 3.497, 12.019], [3.082, 6.564, 13.276], [10.254, 4.425, 12.478], [7.555, 6.428, 11.587], [2.45, 4.68, 5.651], [6.457, 4.384, 7.883], [3.416, 8.642, 6.115], [3.221, 0.674, 7.294], [8.254, 5.835, 9.093], [1.993, 8.897, 6.911], [6.089, 3.212, 6.831], [1.638, 1.922, 14.096], [8.752, 9.887, 7.176], [2.376, 6.126, 6.345], [6.188, 8.374, 7.666], [5.011, 3.895, 5.828], [3.745, 1.555, 9.746], [1.987, 6.263, 12.1], [4.427, 1.121, 11.15], [9.232, 0.253, 5.876], [8.222, 5.311, 10.611], [9.772, 5.228, 15.285], [0.744, 7.982, 7.437], [3.233, 3.182, 7.646], [9.786, 8.64, 7.348], [1.117, 7.578, 8.97], [7.53, 5.58, 7.67], [8.826, 3.444, 6.455], [0.48, 1.343, 7.494], [0.002, 1.269, 5.934], [3.533, 9.895, 5.084], [2.571, 6.02, 10.594], [3.462, 3.5, 6.047], [7.404, 2.807, 5.984], [4.726, 8.61, 7.048], [8.807, 0.345, 8.495], [3.287, 2.171, 5.14], [5.232, 7.515, 11.604], [3.953, 1.818, 8.195], [6.324, 6.835, 13.96], [2.821, 0.724, 5.687], [0.996, 7.546, 12.072], [9.991, 2.781, 5.527], [8.233, 8.624, 16.289], [9.069, 2.975, 7.997], [6.132, 6.419, 12.412], [6.768, 6.92, 7.248], [9.789, 1.638, 8.554], [0.836, 6.633, 6.507], [3.228, 1.615, 13.933], [7.237, 9.408, 7.002], [5.602, 2.197, 11.444], [10.224, 1.868, 10.073], [0.552, 0.21, 11.917], [3.229, 7.18, 5.434], [1.272, 0.677, 5.173], [9.739, 5.056, 11.078], [9.392, 5.071, 13.691], [6.146, 8.52, 9.275], [8.515, 5.585, 16.206], [9.012, 5.306, 20.148], [9.031, 10.285, 18.096], [10.063, 5.315, 23.866], [2.006, 5.321, 23.906], [7.574, 3.573, 22.098], [2.492, 2.043, 18.538], [0.858, 0.065, 23.486], [0.394, 1.103, 16.73], [10.1, 3.564, 21.909], [2.007, 8.814, 23.906], [7.926, 9.113, 13.503], [4.808, 5.327, 23.847], [10.09, 0.065, 19.81], [3.438, 8.82, 22.371], [10.11, 3.515, 19.764], [9.953, 9.859, 16.173], [0.909, 8.959, 19.692], [4.809, 1.826, 23.849], [3.59, 0.362, 14.91], [10.1, 7.067, 21.91], [4.849, 7.072, 21.889], [8.997, 1.8, 20.318], [8.608, 0.946, 15.158], [8.691, 5.322, 22.394], [8.875, 8.828, 20.273], [8.69, 1.823, 22.393], [0.858, 7.067, 23.488], [7.576, 7.074, 22.098], [6.099, 0.075, 23.481], [4.808, 8.824, 23.845], [2.435, 8.554, 18.292], [0.86, 3.566, 23.488], [2.32, 0.067, 22.088], [4.848, 3.57, 21.893], [6.268, 3.942, 17.277], [5.572, 4.872, 12.328], [3.733, 5.259, 20.33], [6.1, 3.574, 23.48], [10.406, 3.811, 15.727], [3.598, 6.821, 18.47], [7.248, 5.324, 23.91], [3.734, 1.857, 20.215], [2.322, 3.57, 22.091], [10.063, 8.823, 23.865], [7.632, 8.735, 18.448], [3.782, 3.75, 18.326], [2.01, 1.816, 23.905], [6.3, 5.24, 19.755], [6.1, 7.074, 23.478], [5.288, 1.724, 16.504], [3.781, 8.679, 16.657], [5.138, 7.018, 19.703], [7.809, 5.445, 18.145], [1.236, 6.753, 18.295], [3.44, 1.819, 22.374], [7.251, 1.826, 23.916], [7.572, 0.076, 22.099], [5.113, 3.662, 19.835], [7.248, 8.826, 23.911], [3.438, 5.322, 22.373], [4.952, 10.468, 19.661], [2.32, 7.07, 22.086], [8.69, 8.825, 22.392], [0.93, 1.574, 19.652], [8.683, 3.557, 18.314], [6.146, 1.924, 19.358], [4.847, 0.073, 21.892], [10.068, 1.816, 23.862], [10.098, 0.063, 21.906], [10.35, 7.092, 19.806], [4.37, 3.631, 16.184], [1.298, 4.876, 12.576], [2.424, 7.011, 15.21], [3.682, 8.857, 20.121], [1.226, 3.775, 18.467], [7.299, 0.865, 13.665], [1.033, 8.964, 16.885], [5.916, 9.582, 15.161], [0.991, 2.4, 15.704], [0.491, 6.336, 15.313], [2.262, 5.333, 18.984], [4.141, 2.904, 14.33], [0.084, 9.212, 14.308], [7.132, 1.988, 17.514], [8.968, 7.127, 18.377], [7.1, 8.279, 14.859], [7.191, 2.965, 13.341], [6.199, 8.816, 19.967], [3.375, 5.382, 15.912], [1.059, 5.387, 20.334], [3.412, 0.182, 18.198], [8.589, 0.76, 11.998], [6.111, 10.209, 17.889], [4.6, 10.244, 16.306], [10.024, 8.972, 12.439]]}, "structure_after_r2SCAN": {"cell_angstrom": [10.5, 10.5, 29.0], "elements": "Si O O O O O Si O O O O O Si Si O Si O O O Si O O O Si O Si Si Si O O Si Si O Si Si Si O O O Si Si O Si O O Si O O O O O Si O Si O O O O Si O Si O Si O O O O O O O O O O O O O O O Hf Hf O O O O O Hf Hf Hf Hf O O O O O O O Hf O Hf Hf O Hf O Hf Hf O O O O O Hf O O O O O O Hf O O O Hf O O Hf Hf O Hf O O Hf O Hf Hf O Hf O O O O O O Hf Hf O Po O O Po O O Ti O Ti O O Po O Ti O O O O O O O Ti Po", "tags": "110111110011111110000100100001110110001000001000001010101010001011100111111222121221212111212211212222212221112112122112121111122212212211122211111111111111111111111111", "positions_angstrom": [[10.158, 1.404, 11.592], [6.574, 6.872, 17.931], [5.498, 1.942, 7.654], [5.054, 10.014, 10.995], [10.301, 2.744, 12.459], [3.63, 8.149, 9.663], [2.611, 6.942, 9.267], [2.822, 2.315, 16.424], [8.62, 5.064, 6.554], [3.021, 6.167, 7.86], [3.484, 1.071, 12.317], [7.538, 3.806, 10.798], [5.027, 8.5, 10.409], [6.491, 3.393, 11.982], [3.163, 6.532, 13.253], [10.354, 4.354, 12.412], [7.644, 6.326, 11.568], [2.45, 4.68, 5.651], [6.457, 4.384, 7.883], [3.416, 8.642, 6.115], [3.221, 0.674, 7.294], [8.283, 5.8, 9.082], [1.993, 8.897, 6.911], [6.089, 3.212, 6.831], [1.745, 1.794, 14.04], [8.752, 9.887, 7.176], [2.376, 6.126, 6.345], [6.188, 8.374, 7.666], [5.011, 3.895, 5.828], [3.787, 1.495, 9.738], [2.062, 6.224, 12.085], [4.509, 1.037, 11.107], [9.232, 0.253, 5.876], [8.311, 5.22, 10.579], [9.868, 5.16, 15.164], [0.744, 7.982, 7.437], [3.233, 3.182, 7.646], [9.786, 8.64, 7.348], [1.13, 7.582, 8.974], [7.53, 5.58, 7.67], [8.826, 3.444, 6.455], [0.48, 1.343, 7.494], [0.002, 1.269, 5.934], [3.533, 9.895, 5.084], [2.61, 5.978, 10.568], [3.462, 3.5, 6.047], [7.404, 2.807, 5.984], [4.726, 8.61, 7.048], [8.807, 0.345, 8.495], [3.287, 2.171, 5.14], [5.309, 7.415, 11.568], [3.953, 1.818, 8.195], [6.394, 6.707, 13.915], [2.821, 0.724, 5.687], [1.052, 7.486, 12.062], [9.991, 2.781, 5.527], [8.373, 8.46, 16.159], [9.069, 2.975, 7.997], [6.21, 6.309, 12.363], [6.768, 6.92, 7.248], [9.789, 1.638, 8.554], [0.836, 6.633, 6.507], [3.328, 1.459, 13.878], [7.237, 9.408, 7.002], [5.702, 2.092, 11.388], [10.261, 1.877, 10.052], [0.68, 0.144, 11.775], [3.229, 7.18, 5.434], [1.272, 0.677, 5.173], [9.845, 4.97, 11.001], [9.436, 4.983, 13.589], [6.182, 8.476, 9.271], [8.597, 5.409, 16.096], [9.176, 5.089, 20.001], [9.125, 10.122, 17.988], [10.226, 5.099, 23.728], [2.169, 5.105, 23.767], [7.737, 3.357, 21.959], [2.658, 1.83, 18.429], [1.021, -0.151, 23.347], [0.412, 1.03, 16.578], [10.263, 3.349, 21.77], [2.17, 8.598, 23.767], [8.014, 8.986, 13.378], [4.971, 5.111, 23.708], [10.229, -0.149, 19.687], [3.601, 8.604, 22.232], [10.259, 3.289, 19.617], [10.086, 9.737, 16.076], [1.066, 8.749, 19.583], [4.972, 1.61, 23.71], [3.686, 0.184, 14.823], [10.263, 6.851, 21.771], [5.012, 6.856, 21.75], [9.148, 1.59, 20.171], [8.525, 0.849, 15.147], [8.854, 5.107, 22.255], [9.034, 8.61, 20.127], [8.854, 1.607, 22.254], [1.021, 6.852, 23.349], [7.739, 6.859, 21.959], [6.262, -0.141, 23.342], [4.971, 8.608, 23.706], [2.589, 8.38, 18.194], [1.023, 3.35, 23.349], [2.483, -0.149, 21.949], [5.011, 3.354, 21.754], [6.439, 3.733, 17.154], [5.645, 4.768, 12.257], [3.894, 5.038, 20.181], [6.264, 3.358, 23.342], [10.644, 3.808, 15.583], [3.754, 6.633, 18.343], [7.411, 5.108, 23.772], [3.894, 1.646, 20.082], [2.486, 3.354, 21.952], [10.226, 8.607, 23.726], [7.774, 8.519, 18.318], [3.96, 3.527, 18.197], [2.173, 1.6, 23.766], [6.454, 5.026, 19.633], [6.264, 6.858, 23.339], [5.472, 1.524, 16.365], [3.891, 8.479, 16.506], [5.292, 6.811, 19.58], [7.958, 5.229, 18.034], [1.395, 6.57, 18.128], [3.602, 1.603, 22.235], [7.414, 1.61, 23.777], [7.735, -0.14, 21.96], [5.282, 3.442, 19.712], [7.411, 8.61, 23.772], [3.602, 5.106, 22.234], [5.132, 10.268, 19.537], [2.483, 6.854, 21.947], [8.853, 8.609, 22.253], [1.078, 1.335, 19.49], [8.859, 3.345, 18.155], [6.313, 1.698, 19.23], [5.01, -0.143, 21.753], [10.231, 1.6, 23.723], [10.262, -0.153, 21.768], [10.503, 6.894, 19.663], [4.542, 3.428, 16.099], [1.385, 4.83, 12.563], [2.516, 6.787, 15.2], [3.844, 8.66, 19.975], [1.391, 3.554, 18.342], [7.34, 0.745, 13.571], [1.156, 8.889, 16.83], [6.043, 9.477, 15.024], [1.141, 2.329, 15.64], [0.507, 6.346, 15.152], [2.426, 5.138, 18.835], [4.286, 2.722, 14.241], [0.159, 9.255, 14.184], [7.302, 1.768, 17.38], [9.122, 6.92, 18.24], [7.219, 8.162, 14.744], [7.236, 2.836, 13.318], [6.363, 8.613, 19.856], [3.407, 5.109, 15.822], [1.227, 5.206, 20.176], [3.588, -0.017, 18.06], [8.736, 0.678, 12.007], [6.232, 9.978, 17.749], [4.714, 10.063, 16.209], [10.127, 8.944, 12.328]]}, "run_times": ["melt and quench of 2 cells with the learned potential PET-MAD, 64 runs (168 atoms): 2,137 to 4,847 s each on 4 vCPUs (AMD EPYC, Intel Xeon).", "r²SCAN relaxation, 127 runs (168 atoms): 443 to 2,405 s each on 16 vCPUs (AMD EPYC, Intel Xeon).", "HSE06 single point, 4 runs (168 atoms): 873 to 1,854 s each on 16 vCPUs (AMD EPYC, Intel Xeon)."]}